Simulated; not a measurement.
{"formula": "IrGeAs", "space_group": "P2_1/c", "property": "dielectric response", "method": {"name": "r²SCAN perturbation theory, at 0 K", "program": "dft", "known_error": "In our tests against measurements, in r²SCAN, electronic permittivities were typically 5% off (81 crystals)."}, "notes": ["HSE06, or a U, can also open a gap in a crystal that is really a metal, and an insulator's response then doesn't apply to it.", "The remaining notes are on the crystal's structure and ground state.", "The ground state's two gaps alone don't show whether spin–orbit coupling has inverted the bands."], "caution": "The crystal's structure or ground state is in some doubt; see the notes after the results.", "values": {"static_permittivity": null, "electronic_permittivity": null, "ionic_permittivity": null, "refractive_index": null, "principal_refractive_indices": null, "birefringence": null, "reflectance_below_the_gap": null, "electronic_polarisability_Å3_per_formula_unit": null, "static_permittivity_tensor": null, "electronic_permittivity_tensor": null, "born_charges_e": null, "infrared_active_frequencies_cm-1": null, "permittivity_that_each_adds": null, "other_optical_frequencies_cm-1": null, "highest_polar_longitudinal_frequency_cm-1": null}, "structure": {"cell": {"a": 5.891, "b": 6.265, "c": 6.275, "beta": 117.96}, "sites": [["Ir", "4e", 0.2455, 0.0024, 0.4988], ["Ge", "4e", 0.3347, 0.6404, 0.6702], ["As", "4e", 0.168, 0.1262, 0.837]], "relaxed_in": "r²SCAN", "starting_structure": "a calculated one from the Alexandria database"}, "ground_state": {"method": "r²SCAN", "program": "dft", "energy_above_hull_meV_per_atom": 6, "magnetic_order": "none"}, "notes_on_the_results": {"notes": ["No permittivity is given. In r²SCAN the crystal has no gap, so it screens a steady field completely.", "The crystal has no gap in r²SCAN, and a separate run found one of 0.26 eV in HSE06. In our tests on eight semiconductors of Ru or Ir, HSE06's gaps were 0.3 eV wider than measured on average, and r²SCAN's were the nearer in six. Band gap in HSE06, with spin–orbit coupling: 0.32 eV, against 0.26 eV without it. With it the least direct gap is 0.72 eV.", "The remaining notes are on the crystal's structure and ground state.", "The ground state's bands, in r²SCAN, touch or overlap only slightly, and that functional can close a real gap."]}}